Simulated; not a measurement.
{"formula": "Sr3SnBr8", "space_group": "C222", "property": "effective masses", "method": {"name": "r²SCAN+rVV10 without spin–orbit coupling or phonons, as the bare bands' conductivity masses, averaged over each edge's carriers at 300 K", "program": "The DFT code and BoltzTraP2 26.3.1", "known_error": "In our tests against HSE06 with spin–orbit coupling, r²SCAN's mean masses were 8% off for the electrons of 12 semiconductors and 13% off for the holes of nine, which were mostly too light."}, "notes": ["A carrier's mass is the harmonic mean over directions.", "The distance to the next band is the least at one k-point, among the states within 0.1 eV of the edge.", "Spin–orbit coupling on its heavy atoms can change the masses markedly.", "Values are capped at 50 mₑ. A heavier mass is only rough, and the interpolation's noise can make it far too light.", "Coordinates of k are in the reciprocal axes of the conventional cell.", "The remaining notes are on the crystal's structure and ground state.", "The gap of a halide in r²SCAN+rVV10 is typically 25 to 35% too narrow, by our tests.", "With spin–orbit coupling a gap in r²SCAN+rVV10 is usually too narrow, so it needn't be nearer the real one than the gap without."], "caution": "Some of these results are doubtful; see the notes after them.", "values": {"electron_mass_mₑ": 1.3, "electron_masses_by_direction_mₑ": {"along c": 0.64, "along a": 1.4, "along b": 20}, "electron_density_of_states_mass_mₑ": 3.3, "effective_density_of_conduction_states_at_300_K_per_cm3": 1.5e+20, "conduction_bottom_at": "near k = (0.42, 0, 0)", "distance_to_the_next_conduction_band_eV": 0.24, "hole_mass_mₑ": 2.2, "hole_masses_by_direction_mₑ": {"along c": 1.2, "along a": 2.0, "along b": "over 50"}, "hole_density_of_states_mass_mₑ": 4.1, "effective_density_of_valence_states_at_300_K_per_cm3": 2.1e+20, "valence_top_at": "near k = (0.47, 0, 0.5)", "distance_to_the_next_valence_band_eV": 1.15}, "structure": {"cell": {"a": 8.271, "b": 12.921, "c": 8.783}, "sites": [["Sr", "2a", 0, 0, 0], ["Sr", "4k", 0.25, 0.25, 0.7484], ["Sn", "2d", 0, 0, 0.5], ["Br", "4g", 0, 0.2345, 0], ["Br", "4h", 0, 0.2307, 0.5], ["Br", "8l", 0.2495, 0.0142, 0.7461]], "relaxed_in": "r²SCAN+rVV10", "starting_structure": "a calculated one from the Alexandria database"}, "ground_state": {"method": "r²SCAN+rVV10", "program": "dft", "energy_above_hull_meV_per_atom": 80, "magnetic_order": "none"}, "notes_on_the_results": {"notes": ["Holes, whose edge lies at a point near k = (0.47, 0, 0.5): 1.19 mₑ along c, 1.99 along a and 63 along b, with a harmonic mean of 2.21. Their density-of-states mass, with all bands and valleys, is 4.11 mₑ. At the edge's own wavevector, the next band lies 1.53 eV lower. Among the states within 0.1 eV of the edge, that vertical distance falls to about 1.15 eV.", "HSE06 puts the conduction bottom at zone-boundary point k = (0.5, 0.5, 0), so the electrons' masses may differ from these."]}, "run_times": {"this_property": ["r²SCAN+rVV10 single point with band energies, 5 runs (12 atoms, 3×3×3 k-mesh): from 12 s (bands at 32 k-points) to 72 s (bands at 320 k-points) on 16 vCPUs (Intel Xeon), summing to 3.4 min.", "r²SCAN+rVV10 single point with band energies (12 atoms, 3×3×3 k-mesh, bands at 1 k-point): 12 s on 4 vCPUs (Intel Xeon).", "BoltzTraP2, band interpolation and Boltzmann transport (12 atoms, 4 bands, 433 irreducible k-points): 3 s on 4 vCPUs (AMD EPYC).", "Together these used 56 vCPU-minutes."]}}